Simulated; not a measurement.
{"formula": "Mg16Al13", "space_group": "R3m", "property": "relaxed structure and formation energy", "method": {"name": "r²SCAN", "program": "dft", "known_error": "On alloys and other crystals with few anions or none in our tests, it missed measured formation enthalpies by 0.05 eV per atom and volumes by 1.5% on average. Its competing phases and elements may have used any of our builds. Put on one zero, their energies agreed within 0.13 meV per atom in nine of ten, but about one magnetic run in fifty ended in another state."}, "notes": ["A learned potential took the relaxation's first steps, and DFT finished it. No distortion of lower symmetry was looked for, except any that an order of spins or orbitals brings, so the crystal may be unstable against one.", "The hull is built from a list of measured and predicted phases of these elements, in the same method. Most of those were relaxed by a learned potential and then loosely by DFT, which in a few left the potential's cell as it was.", "The states at the Fermi level are averaged over about 0.1 eV.", "A label such as Mg1 counts that element's sites, in the structure's order.", "The formation energy is relative to hcp Mg and fcc Al.", "The relaxed crystal is itself among the listed phases, one from the Materials Project."], "caution": "Some of these results are doubtful; see the notes after them.", "values": {"formation_energy_eV_per_atom": -0.005, "energy_above_hull_meV_per_atom": 12, "cohesive_energy_eV_per_atom": 2.56, "band_gap_eV": 0.0, "states_at_fermi_level_per_eV_per_atom": 0.33, "unenhanced_sommerfeld_coefficient_mJ_per_K2_per_mol_of_atoms": 0.78, "density_g_per_cm3": 2.16, "volume_Å3_per_atom": 19.59, "magnetic_order": "none", "dimensions_of_bonding": 3, "is_polar": true, "nearest_neighbours_Å": {"Al–Al": 2.67, "Mg–Al": 2.86, "Mg–Mg": 3.01}, "neighbours": {"Mg1": "13 Al at 2.90 to 3.20 Å and 3 Mg at 3.13 Å", "Mg2": "6 Al at 2.93 to 3.15 Å and 7 Mg (6 at 3.06 to 3.20 and 1 at 3.61 Å)", "Mg3": "7 Mg (4 at 3.01 to 3.13 and 3 at 3.52 to 3.61 Å) and 9 Al (6 at 3.06 to 3.10 and 3 at 3.48 Å)", "Mg4": "5 Al (1 at 2.92, 2 at 2.97 and 2 at 3.14 Å) and 7 Mg at 3.01 to 3.12 Å", "Mg5": "5 Al at 2.86 to 3.13 Å and 8 Mg at 3.02 to 3.52 Å", "Al1": "4 Mg (1 at 2.90 and 3 at 3.03 Å) and 6 Al at 2.95 Å", "Al2": "3 Al (1 at 2.67 and 2 at 2.74 Å) and 9 Mg at 2.94 to 3.48 Å [distorted icosahedron]", "Al3": "3 Al (1 at 2.67 and 2 at 2.75 Å) and 8 Mg at 2.92 to 3.13 Å", "Al4": "4 Al at 2.67 to 2.95 Å and 8 Mg at 2.86 to 3.48 Å [distorted icosahedron]"}, "lowest_mixture_of_other_formulas": [{"formula": "Mg3Al2", "space_group": "P4_132", "share_of_atoms": 0.819, "formation_energy_eV_per_atom": -0.018, "structure_is_from": "OQMD"}, {"formula": "MgAl2", "space_group": "P6_3/mmc", "share_of_atoms": 0.181, "formation_energy_eV_per_atom": -0.012, "structure_is_from": "the Materials Project"}], "energy_above_that_mixture_meV_per_atom": 12}, "structure": {"cell": {"a": 14.668, "c": 9.147}, "sites": [["Mg", "3a", 0, 0, 0], ["Mg", "9b", 0.1001, 0.8999, 0.4964], ["Mg", "9b", 0.1163, 0.8837, 0.8881], ["Mg", "9b", 0.2011, 0.7989, 0.1176], ["Mg", "18c", 0.0396, 0.3603, 0.3636], ["Al", "3a", 0, 0, 0.3168], ["Al", "9b", 0.209, 0.791, 0.6086], ["Al", "9b", 0.2707, 0.7293, 0.3722], ["Al", "18c", 0.0009, 0.1839, 0.1857]], "relaxed_in": "r²SCAN", "before_relaxation": {"source": "a calculated one from the Alexandria database", "space_group": "R3m", "cell": {"a": 14.828, "c": 9.147}, "sites": [["Mg", "3a", 0, 0, 0], ["Mg", "9b", 0.1004, 0.8996, 0.4953], ["Mg", "9b", 0.1155, 0.8845, 0.8878], ["Mg", "9b", 0.2007, 0.7993, 0.1177], ["Mg", "18c", 0.0396, 0.3605, 0.3642], ["Al", "3a", 0, 0, 0.3193], ["Al", "9b", 0.2086, 0.7914, 0.6074], ["Al", "9b", 0.271, 0.729, 0.3707], ["Al", "18c", 0.001, 0.1839, 0.1858]]}}, "notes_on_the_results": {"notes": ["Another structure of this formula, one from the Materials Project in space group Cm, lies 6 meV per atom below the crystal. That structure has a formation energy of −0.011 eV per atom and 19.5 Å³ per atom, and is listed with 29 atoms in its primitive cell. On its own mesh of k-points, that structure's gap is zero in r²SCAN.", "No moments survive from a start with parallel spins."]}, "run_times": {"relaxation_and_ground_state": ["The learned potential PET-MAD, first guess at the structure, which DFT may not use (29 atoms): 11 s on 4 vCPUs (AMD EPYC).", "r²SCAN single point, 2 runs (29 atoms): 26 s (4×4×4 k-mesh, light settings) and 68 s (3×3×3 k-mesh, spin-polarised) on 4 vCPUs (Intel Xeon).", "r²SCAN single point, 2 runs (29 atoms): 16 s (6×6×6 k-mesh) and 20 s (4×4×4 k-mesh, spin-polarised, light settings) on 16 vCPUs.", "r²SCAN relaxation, 2 runs (29 atoms, 4 steps): 44 s (80 k-points) and 80 s (6×6×6 k-mesh) on 16 vCPUs (Intel Xeon).", "r²SCAN single point with band energies (29 atoms, 5×5×5 k-mesh, bands at 66 k-points): 22 s on 16 vCPUs (AMD EPYC).", "Together these used 56 vCPU-minutes."]}}